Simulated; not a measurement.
{"material": "amorphous Ti₀.₆Ta₀.₄O₂.₂ on Si", "family": "amorphous insulators on silicon, germanium and other cubic channels", "design": {"channel": "Si", "host": "Ti", "guest": "Ta", "share": 0.4, "nitrogen": 0}, "what": "one periodic stack of amorphous Ti₀.₆Ta₀.₄O₂.₂ and Si(001), with two interfaces", "formula": "Ta14Ti21O93Si88", "method": "A stack is periodic, with two abrupt interfaces on Si(001), and has no native oxide, interlayer, hydrogen or fixed charge. The insulator has just enough extra anions to take the electrons of the faces' cut bonds. The insulator was melted and quenched between the faces by the learned potential PET-MAD, with every mass set to 25 u, under restraints that keep the channel whole, its back bonds free of anions, the anions apart and the film unpolarised. Then r²SCAN relaxed it for up to about eight steps at one k-point, with the channel's inner planes held, and lined up the two sides by the potentials at their atoms. The insulator's edges are medians over 6 cells of the glass alone, which PET-MAD quenched and r²SCAN relaxed. They are from PBE0 with 1/ε∞ of exact exchange, in one snapshot of PET-MAD's zero-point and 300 K vibrations. The channel's edges are HSE06's at r²SCAN's lattice, with the valence edge raised as spin–orbit coupling raises r²SCAN's. The code is our DFT code, but for the channel's lattice and spin–orbit shift and the glass's ε∞, which are VASP's.", "check_against_measurements": {"summary": "This method failed its check, against internal photoemission from one group on 12 channels and photoemission from seven groups on silicon. Between channels, a change in the insulator's conduction edge over the channel's valence edge was 0.68 eV off (root mean square), where 0.5 was allowed and predicting no change gives 0.70. A change of insulator was 0.69 eV off for electrons, against 0.64, and 0.87 for holes, against 0.92. Without silica, both were about twice as far off as predicting no change. Against internal photoemission, the conduction edges of insulators other than silica lay 0.5 eV too low on silicon, on average, and 0.5 eV too high on germanium. Barriers for holes were 0.7 eV too high on average, and Al₂O₃'s and HfO₂'s on silicon 0.9 to 2.3 eV too high. Nine of the alloy channels weren't compared, SiGe among them. The channel's gap, which the barrier for electrons subtracts, is unchecked, as are the density, the permittivity and the bonds.", "properties": {}}, "caveats": ["The potential feels no long-range field, and it sets where the ions near the interface end up, and so the interface's dipole. Melting eight pairs again in r²SCAN moved their mean barriers by up to 0.7 eV, and the standard errors leave that out.", "A stack has a gap if r²SCAN gives it over 0.3 eV at its one k-point. The others are averaged in, and the mean is unsound if they are the majority.", "By our own rule, a cell is partly crystallised if its cations' strongest Bragg peak is over half a perfect crystal's. Glassy ones have 0.15 to 0.4 of it, and some lie between.", "The hybrid's gaps of these glasses can miss those of real films by about 2 eV either way. Silica's is 9.9 eV against a measured 8.9 (Afanas'ev and Stesmans, 2000)."], "against_photoemission": "This very pair wasn't compared. In the check's TiO₂ on Si, the barrier for holes is 1.13 eV above one group's measured value. This design may miss by another amount.", "this_stack": {"electron_barrier_ev": null, "hole_barrier_ev": null, "r2scan_gap_at_one_k_point_ev": 0.138}, "mean_of_all_stacks": {"electron_barrier_ev": null, "hole_barrier_ev": null, "percent_with_a_gap": 40.0}, "partly_crystallised": false, "strongest_bragg_peak_of_the_cations": 0.31, "mean_atom_of_the_channel_faces": {"bonds_to_insulator_anions": 2.0, "bonds_to_insulator_cations": 0.062, "bonds_along_the_face": 0.0, "share_with_under_four_bonds": 0.0}, "largest_force_left_ev_angstrom": 0.114, "quench_ps": 13.8, "structure_from_learned_potential": {"lattice_angstrom": [[10.88, 0.0, 0.0], [0.0, 10.88, 0.0], [0.0, 0.0, 32.081]], "sites_fractional": [["Si", 0.975, 0.981, 0.4246], ["Si", 0.272, 0.2699, 0.423], ["Si", 0.0187, 0.5223, 0.4292], ["Si", 0.233, 0.723, 0.4288], ["Si", 0.5264, 0.0205, 0.4252], ["Si", 0.7253, 0.2334, 0.4257], ["Si", 0.4727, 0.4778, 0.4211], ["Si", 0.7707, 0.7758, 0.4216], ["Si", 0.1221, 0.3775, 0.3842], ["Si", 0.3779, 0.1232, 0.3827], ["Si", 0.1268, 0.8724, 0.3858], ["Si", 0.3682, 0.6243, 0.3811], ["Si", 0.623, 0.374, 0.3816], ["Si", 0.8719, 0.1275, 0.3831], ["Si", 0.6259, 0.8789, 0.3805], ["Si", 0.8784, 0.6251, 0.3834], ["Si", 0.9994, 0.2511, 0.3409], ["Si", 0.2493, 0.9979, 0.3413], ["Si", 0.0025, 0.7509, 0.3403], ["Si", 0.2461, 0.4982, 0.339], ["Si", 0.4997, 0.2485, 0.3389], ["Si", 0.7511, 0.0029, 0.3386], ["Si", 0.4984, 0.7498, 0.3401], ["Si", 0.7512, 0.5008, 0.3406], ["Si", 0.125, 0.125, 0.2967], ["Si", 0.375, 0.375, 0.2967], ["Si", 0.125, 0.625, 0.2967], ["Si", 0.375, 0.875, 0.2967], ["Si", 0.625, 0.125, 0.2967], ["Si", 0.875, 0.375, 0.2967], ["Si", 0.625, 0.625, 0.2967], ["Si", 0.875, 0.875, 0.2967], ["Si", 0.0, 0.0, 0.2543], ["Si", 0.25, 0.25, 0.2543], ["Si", 0.0, 0.5, 0.2543], ["Si", 0.25, 0.75, 0.2543], ["Si", 0.5, 0.0, 0.2543], ["Si", 0.75, 0.25, 0.2543], ["Si", 0.5, 0.5, 0.2543], ["Si", 0.75, 0.75, 0.2543], ["Si", 0.125, 0.375, 0.212], ["Si", 0.375, 0.125, 0.212], ["Si", 0.125, 0.875, 0.212], ["Si", 0.375, 0.625, 0.212], ["Si", 0.625, 0.375, 0.212], ["Si", 0.875, 0.125, 0.212], ["Si", 0.625, 0.875, 0.212], ["Si", 0.875, 0.625, 0.212], ["Si", 0.0, 0.25, 0.1696], ["Si", 0.25, 0.0, 0.1696], ["Si", 0.0, 0.75, 0.1696], ["Si", 0.25, 0.5, 0.1696], ["Si", 0.5, 0.25, 0.1696], ["Si", 0.75, 0.0, 0.1696], ["Si", 0.5, 0.75, 0.1696], ["Si", 0.75, 0.5, 0.1696], ["Si", 0.125, 0.125, 0.1272], ["Si", 0.375, 0.375, 0.1272], ["Si", 0.125, 0.625, 0.1272], ["Si", 0.375, 0.875, 0.1272], ["Si", 0.625, 0.125, 0.1272], ["Si", 0.875, 0.375, 0.1272], ["Si", 0.625, 0.625, 0.1272], ["Si", 0.875, 0.875, 0.1272], ["Si", 0.0029, 0.9964, 0.0845], ["Si", 0.2522, 0.251, 0.0852], ["Si", 0.0012, 0.4983, 0.0853], ["Si", 0.2445, 0.7614, 0.0837], ["Si", 0.4978, 0.0016, 0.0848], ["Si", 0.7446, 0.2531, 0.0856], ["Si", 0.5016, 0.4978, 0.0841], ["Si", 0.752, 0.7487, 0.0836], ["Si", 0.1247, 0.3698, 0.0435], ["Si", 0.3817, 0.1356, 0.0424], ["Si", 0.1282, 0.8923, 0.0356], ["Si", 0.372, 0.6289, 0.0465], ["Si", 0.6274, 0.3757, 0.0391], ["Si", 0.8705, 0.1218, 0.0477], ["Si", 0.6239, 0.8779, 0.0433], ["Si", 0.8787, 0.6203, 0.0414], ["Si", 0.9774, 0.2558, 0.0058], ["Si", 0.2653, 0.0316, 0.9927], ["Si", 0.0309, 0.7221, 0.0018], ["Si", 0.2362, 0.516, 0.0058], ["Si", 0.5314, 0.2234, 0.9968], ["Si", 0.7376, 0.017, 0.0029], ["Si", 0.5116, 0.7353, 0.005], ["Si", 0.7803, 0.4702, 0.9982], ["Ti", 0.081, 0.3117, 0.7685], ["O", 0.9804, 0.2112, 0.6437], ["O", 0.6846, 0.3477, 0.6269], ["Ti", 0.3792, 0.8634, 0.9251], ["O", 0.8795, 0.6707, 0.8029], ["O", 0.0475, 0.6102, 0.8665], ["O", 0.112, 0.9236, 0.6799], ["O", 0.4841, 0.9571, 0.4684], ["O", 0.3867, 0.7414, 0.7886], ["O", 0.9468, 0.2304, 0.7894], ["O", 0.2792, 0.3193, 0.8953], ["O", 0.7652, 0.1247, 0.8065], ["Ti", 0.3043, 0.3366, 0.8314], ["Ti", 0.2261, 0.7494, 0.7698], ["Ti", 0.8902, 0.0446, 0.7753], ["Ti", 0.8638, 0.0906, 0.6716], ["O", 0.4682, 0.5234, 0.732], ["O", 0.433, 0.0165, 0.9086], ["O", 0.1282, 0.3024, 0.7112], ["Ta", 0.3358, 0.5005, 0.9072], ["Ta", 0.8547, 0.2595, 0.8417], ["O", 0.6109, 0.7933, 0.7909], ["O", 0.1677, 0.8281, 0.8356], ["O", 0.5846, 0.0104, 0.84], ["O", 0.8282, 0.6796, 0.716], ["O", 0.7722, 0.1425, 0.6228], ["O", 0.9174, 0.6989, 0.6382], ["O", 0.2546, 0.6477, 0.9049], ["O", 0.9939, 0.4513, 0.7617], ["O", 0.6205, 0.6311, 0.9969], ["O", 0.5223, 0.2881, 0.7007], ["O", 0.9216, 0.4399, 0.645], ["O", 0.1377, 0.6258, 0.7876], ["Ta", 0.104, 0.2301, 0.917], ["O", 0.9771, 0.0818, 0.7236], ["O", 0.9571, 0.4727, 0.4724], ["O", 0.6108, 0.3214, 0.7826], ["O", 0.9604, 0.8586, 0.8848], ["O", 0.1131, 0.1613, 0.5488], ["Ti", 0.6134, 0.4338, 0.7388], ["O", 0.2206, 0.2126, 0.4658], ["O", 0.502, 0.5299, 0.9126], ["O", 0.2485, 0.13, 0.9507], ["O", 0.4407, 0.2187, 0.8505], ["O", 0.0232, 0.1719, 0.9666], ["O", 0.1831, 0.2956, 0.6204], ["O", 0.8673, 0.3358, 0.5569], ["Ti", 0.8356, 0.3016, 0.6106], ["O", 0.3073, 0.7626, 0.4697], ["Ti", 0.1515, 0.0935, 0.4982], ["Ta", 0.1742, 0.0185, 0.8203], ["O", 0.2621, 0.0524, 0.6147], ["Ta", 0.089, 0.3705, 0.6594], ["O", 0.339, 0.3119, 0.7733], ["O", 0.9791, 0.7488, 0.9544], ["O", 0.4178, 0.9356, 0.5606], ["O", 0.1394, 0.373, 0.82], ["O", 0.2502, 0.9701, 0.5049], ["Ti", 0.4187, 0.9743, 0.6134], ["O", 0.6262, 0.1265, 0.4383], ["O", 0.3738, 0.3737, 0.4359], ["O", 0.4584, 0.798, 0.8741], ["O", 0.553, 0.7617, 0.7079], ["Ti", 0.7714, 0.7388, 0.7665], ["O", 0.3573, 0.4814, 0.845], ["O", 0.8658, 0.9269, 0.6665], ["Ta", 0.4879, 0.8761, 0.825], ["O", 0.0182, 0.0418, 0.468], ["O", 0.0786, 0.3848, 0.9273], ["Ti", 0.6272, 0.2058, 0.6546], ["O", 0.5244, 0.5364, 0.4637], ["Ta", 0.8167, 0.5825, 0.6678], ["Ti", 0.6111, 0.6354, 0.4973], ["O", 0.6911, 0.2607, 0.8626], ["O", 0.8042, 0.954, 0.9625], ["O", 0.9965, 0.0012, 0.8148], ["O", 0.2123, 0.8721, 0.9188], ["O", 0.3083, 0.4645, 0.9651], ["O", 0.88, 0.3598, 0.9912], ["O", 0.5061, 0.737, 0.5218], ["Ti", 0.8336, 0.4078, 0.5057], ["O", 0.0154, 0.9832, 0.6009], ["O", 0.8844, 0.4265, 0.839], ["O", 0.7379, 0.4532, 0.7031], ["O", 0.7415, 0.5014, 0.9498], ["O", 0.2576, 0.7098, 0.7153], ["O", 0.6721, 0.6289, 0.6421], ["Ti", 0.6273, 0.6186, 0.9385], ["O", 0.486, 0.7488, 0.9541], ["O", 0.8729, 0.8764, 0.4366], ["O", 0.4102, 0.6141, 0.6368], ["O", 0.1485, 0.7519, 0.6215], ["Ta", 0.0064, 0.8557, 0.6383], ["O", 0.19, 0.1208, 0.867], ["Ti", 0.125, 0.1293, 0.6025], ["O", 0.7259, 0.5238, 0.52], ["Ta", 0.5339, 0.7419, 0.6497], ["O", 0.3457, 0.9741, 0.8157], ["O", 0.769, 0.2969, 0.4692], ["O", 0.4761, 0.247, 0.9496], ["Ta", 0.4096, 0.2036, 0.7349], ["O", 0.1252, 0.6229, 0.4415], ["O", 0.7276, 0.7359, 0.9147], ["Ta", 0.9948, 0.5485, 0.8131], ["Ti", 0.3958, 0.8699, 0.5058], ["O", 0.9564, 0.1996, 0.8829], ["O", 0.6382, 0.1204, 0.9879], ["O", 0.171, 0.1385, 0.7773], ["Ta", 0.111, 0.7646, 0.8854], ["O", 0.1669, 0.5263, 0.6625], ["O", 0.7309, 0.1434, 0.6989], ["O", 0.7074, 0.7262, 0.4638], ["O", 0.2981, 0.1019, 0.707], ["Ta", 0.592, 0.1805, 0.8194], ["Ti", 0.8553, 0.8321, 0.9276], ["Ti", 0.3859, 0.1719, 0.9095], ["O", 0.1373, 0.6213, 0.9919], ["Ta", 0.2608, 0.6791, 0.6571], ["O", 0.3615, 0.9227, 0.9805], ["Ti", 0.1463, 0.0301, 0.7217], ["Ti", 0.5116, 0.6696, 0.7538], ["O", 0.6571, 0.5849, 0.7672], ["O", 0.3693, 0.8356, 0.6502], ["O", 0.5099, 0.1121, 0.6341], ["O", 0.8194, 0.8991, 0.763], ["O", 0.1665, 0.9095, 0.7606], ["O", 0.5804, 0.8755, 0.6208], ["O", 0.5057, 0.1064, 0.768]]}, "structure_after_r2scan": {"lattice_angstrom": [[10.88, 0.0, 0.0], [0.0, 10.88, 0.0], [0.0, 0.0, 32.081]], "sites_fractional": [["Si", 0.976, 0.9797, 0.4228], ["Si", 0.2737, 0.2696, 0.4222], ["Si", 0.0191, 0.5223, 0.4277], ["Si", 0.2321, 0.7216, 0.4262], ["Si", 0.5272, 0.0196, 0.4234], ["Si", 0.7241, 0.2321, 0.424], ["Si", 0.4733, 0.4767, 0.4192], ["Si", 0.772, 0.7759, 0.4204], ["Si", 0.1221, 0.3759, 0.3843], ["Si", 0.3775, 0.1223, 0.3823], ["Si", 0.1271, 0.8722, 0.3847], ["Si", 0.3689, 0.6235, 0.3802], ["Si", 0.6233, 0.3735, 0.3806], ["Si", 0.8726, 0.1275, 0.3828], ["Si", 0.6263, 0.8776, 0.3799], ["Si", 0.878, 0.6242, 0.383], ["Si", 0.9995, 0.251, 0.3404], ["Si", 0.2495, 0.9978, 0.3405], ["Si", 0.0022, 0.7501, 0.3398], ["Si", 0.2456, 0.4972, 0.3387], ["Si", 0.4993, 0.2477, 0.3384], ["Si", 0.7513, 0.0029, 0.3383], ["Si", 0.4985, 0.7495, 0.3394], ["Si", 0.7513, 0.5005, 0.3399], ["Si", 0.125, 0.125, 0.2967], ["Si", 0.375, 0.375, 0.2967], ["Si", 0.125, 0.625, 0.2967], ["Si", 0.375, 0.875, 0.2967], ["Si", 0.625, 0.125, 0.2967], ["Si", 0.875, 0.375, 0.2967], ["Si", 0.625, 0.625, 0.2967], ["Si", 0.875, 0.875, 0.2967], ["Si", 0.0, 0.0, 0.2543], ["Si", 0.25, 0.25, 0.2543], ["Si", 0.0, 0.5, 0.2543], ["Si", 0.25, 0.75, 0.2543], ["Si", 0.5, 0.0, 0.2543], ["Si", 0.75, 0.25, 0.2543], ["Si", 0.5, 0.5, 0.2543], ["Si", 0.75, 0.75, 0.2543], ["Si", 0.125, 0.375, 0.212], ["Si", 0.375, 0.125, 0.212], ["Si", 0.125, 0.875, 0.212], ["Si", 0.375, 0.625, 0.212], ["Si", 0.625, 0.375, 0.212], ["Si", 0.875, 0.125, 0.212], ["Si", 0.625, 0.875, 0.212], ["Si", 0.875, 0.625, 0.212], ["Si", 0.0, 0.25, 0.1696], ["Si", 0.25, 0.0, 0.1696], ["Si", 0.0, 0.75, 0.1696], ["Si", 0.25, 0.5, 0.1696], ["Si", 0.5, 0.25, 0.1696], ["Si", 0.75, 0.0, 0.1696], ["Si", 0.5, 0.75, 0.1696], ["Si", 0.75, 0.5, 0.1696], ["Si", 0.125, 0.125, 0.1272], ["Si", 0.375, 0.375, 0.1272], ["Si", 0.125, 0.625, 0.1272], ["Si", 0.375, 0.875, 0.1272], ["Si", 0.625, 0.125, 0.1272], ["Si", 0.875, 0.375, 0.1272], ["Si", 0.625, 0.625, 0.1272], ["Si", 0.875, 0.875, 0.1272], ["Si", 0.0021, 0.9968, 0.0842], ["Si", 0.2522, 0.251, 0.0852], ["Si", 0.9999, 0.4995, 0.0849], ["Si", 0.2447, 0.7607, 0.0834], ["Si", 0.498, 0.0012, 0.0849], ["Si", 0.7452, 0.252, 0.0855], ["Si", 0.5019, 0.4977, 0.084], ["Si", 0.752, 0.7481, 0.0833], ["Si", 0.1236, 0.3694, 0.0435], ["Si", 0.3814, 0.1349, 0.042], ["Si", 0.1253, 0.8901, 0.0349], ["Si", 0.3715, 0.6274, 0.0459], ["Si", 0.6278, 0.3751, 0.0389], ["Si", 0.8699, 0.1212, 0.0467], ["Si", 0.623, 0.877, 0.0429], ["Si", 0.8772, 0.6205, 0.0396], ["Si", 0.9767, 0.2573, 0.0057], ["Si", 0.2651, 0.0266, 0.9935], ["Si", 0.0319, 0.7196, 0.0001], ["Si", 0.2349, 0.5142, 0.0058], ["Si", 0.5338, 0.2207, 0.9976], ["Si", 0.7366, 0.0154, 0.0026], ["Si", 0.511, 0.7338, 0.0046], ["Si", 0.7802, 0.4677, 0.9975], ["Ti", 0.0783, 0.3013, 0.7672], ["O", 0.979, 0.1982, 0.6409], ["O", 0.6843, 0.3402, 0.6243], ["Ti", 0.381, 0.8624, 0.9253], ["O", 0.8761, 0.6582, 0.7999], ["O", 0.0386, 0.6055, 0.864], ["O", 0.1078, 0.9144, 0.6785], ["O", 0.485, 0.9529, 0.4665], ["O", 0.3819, 0.7312, 0.7871], ["O", 0.9428, 0.2211, 0.7875], ["O", 0.2776, 0.3078, 0.8944], ["O", 0.7593, 0.1168, 0.8034], ["Ti", 0.3012, 0.3265, 0.8308], ["Ti", 0.2211, 0.7397, 0.7682], ["Ti", 0.8828, 0.0333, 0.7727], ["Ti", 0.8599, 0.0792, 0.6689], ["O", 0.4637, 0.5123, 0.7298], ["O", 0.4388, 0.0137, 0.9086], ["O", 0.1241, 0.2864, 0.7094], ["Ta", 0.3299, 0.491, 0.9073], ["Ta", 0.8512, 0.2478, 0.84], ["O", 0.6063, 0.7792, 0.7906], ["O", 0.1564, 0.8197, 0.8354], ["O", 0.5805, 0.9988, 0.8385], ["O", 0.8224, 0.6663, 0.7144], ["O", 0.7699, 0.1326, 0.6202], ["O", 0.9176, 0.6856, 0.6377], ["O", 0.2427, 0.6328, 0.903], ["O", 0.9924, 0.4408, 0.7593], ["O", 0.6198, 0.63, 0.9957], ["O", 0.5194, 0.2774, 0.6989], ["O", 0.9208, 0.4269, 0.6439], ["O", 0.1339, 0.6158, 0.7859], ["Ta", 0.1005, 0.2231, 0.915], ["O", 0.9714, 0.0703, 0.7215], ["O", 0.9573, 0.4718, 0.4714], ["O", 0.5958, 0.3075, 0.7801], ["O", 0.9543, 0.8555, 0.8838], ["O", 0.1108, 0.1552, 0.548], ["Ti", 0.6081, 0.422, 0.7371], ["O", 0.2251, 0.2102, 0.4655], ["O", 0.4949, 0.528, 0.9115], ["O", 0.2505, 0.1217, 0.9499], ["O", 0.4367, 0.2083, 0.8497], ["O", 0.0267, 0.1747, 0.9662], ["O", 0.1835, 0.2823, 0.6196], ["O", 0.8686, 0.328, 0.5554], ["Ti", 0.8353, 0.292, 0.6083], ["O", 0.3086, 0.7614, 0.4672], ["Ti", 0.1554, 0.0901, 0.4968], ["Ta", 0.1657, 0.0047, 0.8195], ["O", 0.2608, 0.0403, 0.6137], ["Ta", 0.0886, 0.3577, 0.6579], ["O", 0.3327, 0.2983, 0.7722], ["O", 0.9857, 0.7448, 0.951], ["O", 0.4207, 0.9293, 0.5599], ["O", 0.1348, 0.3654, 0.8186], ["O", 0.2541, 0.9672, 0.5046], ["Ti", 0.4188, 0.965, 0.6118], ["O", 0.6253, 0.126, 0.4374], ["O", 0.3746, 0.374, 0.4352], ["O", 0.4538, 0.7905, 0.8733], ["O", 0.5522, 0.7501, 0.7073], ["Ti", 0.7655, 0.7271, 0.7649], ["O", 0.3545, 0.4696, 0.844], ["O", 0.8631, 0.916, 0.6635], ["Ta", 0.4814, 0.8649, 0.8239], ["O", 0.024, 0.0396, 0.4662], ["O", 0.0767, 0.3803, 0.92], ["Ti", 0.6259, 0.1985, 0.6522], ["O", 0.5291, 0.5371, 0.4613], ["Ta", 0.8138, 0.5705, 0.6661], ["Ti", 0.6137, 0.6336, 0.4959], ["O", 0.6867, 0.2499, 0.8601], ["O", 0.8051, 0.9516, 0.9621], ["O", 0.9874, 0.9897, 0.8123], ["O", 0.2149, 0.8617, 0.9163], ["O", 0.3035, 0.457, 0.9647], ["O", 0.8824, 0.3606, 0.9884], ["O", 0.5065, 0.7333, 0.5208], ["Ti", 0.8342, 0.4062, 0.504], ["O", 0.0164, 0.9679, 0.5982], ["O", 0.879, 0.4151, 0.836], ["O", 0.733, 0.4399, 0.7014], ["O", 0.7364, 0.4971, 0.9491], ["O", 0.2543, 0.6988, 0.7138], ["O", 0.6707, 0.6188, 0.6401], ["Ti", 0.6235, 0.6143, 0.9378], ["O", 0.4847, 0.7458, 0.9534], ["O", 0.8739, 0.8763, 0.4357], ["O", 0.4101, 0.6023, 0.6357], ["O", 0.1488, 0.7393, 0.6202], ["Ta", 0.0066, 0.8443, 0.6366], ["O", 0.1775, 0.1108, 0.8649], ["Ti", 0.1239, 0.1173, 0.6009], ["O", 0.7275, 0.5214, 0.5191], ["Ta", 0.5328, 0.7324, 0.649], ["O", 0.3382, 0.9622, 0.8145], ["O", 0.7683, 0.2975, 0.4676], ["O", 0.4775, 0.2479, 0.95], ["Ta", 0.4094, 0.1928, 0.7343], ["O", 0.1246, 0.6233, 0.4404], ["O", 0.7253, 0.7325, 0.9144], ["Ta", 0.992, 0.5365, 0.812], ["Ti", 0.3971, 0.8632, 0.5029], ["O", 0.951, 0.1896, 0.8817], ["O", 0.6385, 0.1181, 0.9858], ["O", 0.1626, 0.1244, 0.7753], ["Ta", 0.1026, 0.7566, 0.8865], ["O", 0.1684, 0.5123, 0.6607], ["O", 0.7262, 0.1313, 0.6962], ["O", 0.7091, 0.7259, 0.463], ["O", 0.2982, 0.0903, 0.7063], ["Ta", 0.5858, 0.1676, 0.8188], ["Ti", 0.8524, 0.8288, 0.9273], ["Ti", 0.3885, 0.1679, 0.9116], ["O", 0.1395, 0.62, 0.9897], ["Ta", 0.2605, 0.6661, 0.6557], ["O", 0.36, 0.9173, 0.98], ["Ti", 0.1436, 0.0236, 0.7207], ["Ti", 0.507, 0.6576, 0.7527], ["O", 0.6519, 0.5726, 0.7656], ["O", 0.3689, 0.8232, 0.6487], ["O", 0.5092, 0.107, 0.6309], ["O", 0.8116, 0.888, 0.7601], ["O", 0.1612, 0.8985, 0.7586], ["O", 0.5811, 0.8676, 0.6215], ["O", 0.5031, 0.0906, 0.7665]]}, "definitions": "The barrier for holes is the channel's valence edge less the insulator's, and that for electrons is the insulator's conduction edge less the channel's. By our own rule, the glass's valence edge passes over one filled level for every 20 anions, which in oxides usually puts it 0.2 to 0.7 eV under the highest, and with nitrogen can put it further. Its conduction edge passes over up to as many empty levels that are spread over fewer than ten atoms.", "notes_on_the_results": {"why_null": "Most of this design's stacks have no gap, so charge can cross their interfaces and pin the line-up. The mean barriers are left null, as are those of each stack with no gap."}, "run_times": ["r²SCAN and HSE06 on the channel's crystal in our DFT code (8 atoms): 26 s on 16 vCPUs (Intel Xeon).", "melt, quench and vibrations of the glass with PET-MAD, 6 runs (96 atoms): 2,387 to 5,076 s each on 4 vCPUs (AMD EPYC).", "r²SCAN relaxation of the glass in our DFT code, 6 runs (96 atoms): 138 to 1,057 s each on 16 vCPUs (AMD EPYC, Intel Xeon).", "levels of the glass in our DFT code, once with HSE06 and twice with dielectric-dependent PBE0, 6 runs (96 atoms): 223 to 655 s each on 16 vCPUs (AMD EPYC, Intel Xeon).", "melt and quench of the insulator on the channel with PET-MAD, 10 runs (216 atoms): 521 to 1,185 s each on 16 vCPUs (AMD EPYC, Intel Xeon).", "r²SCAN relaxation of the stack in our DFT code, 10 runs (216 atoms): 152 to 399 s each on 16 vCPUs (AMD EPYC, Intel Xeon)."]}